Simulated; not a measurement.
{"material": "amorphous Zr₂Al₂O₇", "defect": "interstitial Li", "method": "These results are calculated by density functional theory, in the hybrid HSE06 unless a key names another functional. The film is modelled by 6 periodic cells, with no surface, which were chosen from 8 for a low energy and a wide gap. First the learned potential PET-MAD-S 1.6 quenched them from the melt at about 60 K/ps, with springs to keep hot anions from pairing. r²SCAN then aged each by keeping whichever of over 100 local disturbances lowered it, and r²SCAN+rVV10 relaxed it to zero stress. Plain r²SCAN then relaxed its atoms once more. Each site is a random hollow of a cell. The film only relaxes about the defect, and isn't melted or annealed with it, so an impurity that was there during growth may be bonded otherwise. The search can move the defect by a bond or more, and to another place at each charge. Our plane-wave PAW DFT code relaxed each charge at fixed volume and spin, first in r²SCAN (500 eV) from distorted starts and from the neighbouring charges' structures, and then in HSE06 (450 eV) from the best of those, at Γ. Spin–orbit coupling and zero-point motion are left out. Charged cells have Kumagai and Oba's correction, and vertical levels that of Gake et al., both in our own code, with the film's dielectric constants from perturbation theory in r²SCAN, at Γ in one to three of its cells.", "known_error": "In our tests, mostly on vacancies, H and main-group guests in oxides and nitrides, a site's thermodynamic level in HSE06 moved by 0.05 eV in VASP at the same structures (root mean square), by 0.2 in a cell four times as large, and by 0.2 with 60% more starts, which moved a mean of six sites by 0.1. Most hardly moved, and a few by 1 eV or more. Those starts moved HSE06's vertical levels by 0.4 eV, and formation energies in both HSE06 and r²SCAN by 0.2, apart from two sites in Si₃N₄. Where we compared them, HSE06's gaps of such cells lay from about 1.5 eV under measured ones (SiO₂ and AlN) to about 1 over (Nb₂O₅), so whether a level near an edge is in a real film's gap isn't settled.", "check_against_measurements": "In HSE06, eleven vertical levels in amorphous oxides were 0.9 eV from measured absorption, photoemission and detrapping energies (root mean square), which misses our bar of 0.6, though an absorption also has the attraction that these leave out. The error in a change was 1.2 eV, against 2.1 for predicting none. HSE06's thermodynamic levels in two silicate glasses failed against redox potentials in melts: under 80% of pairs were in order, and changes were worse than predicting none. A melt compensates each charge and these cells don't, and the errors follow the defect's charge, by about 1 eV for each unit.", "definitions": "A level is the Fermi level at which two relaxed charges are equal in energy, whatever barrier lies between them. A vertical level keeps the atoms of its first charge, and has no attraction between electron and hole. Each method's edges are its own highest filled and lowest empty levels of the same cell with nothing added. They can be tail states, and they and the film's own traps can lie on the miscoordinated atoms that a fast quench leaves. U is the level at which a charge gains an electron less that at which it loses one. It is given only at sites where every carrier is on or beside the defect, and the spin on the Li changes in both steps with no bond between anions made or broken, so its mean needn't be the difference of the mean levels. A carrier counts as spread if under about half of it lies in a sphere of 15 atoms' volume. So small a cell can't hold a shallow, hydrogen-like state. A state with no unpaired electron is spin-restricted. Each method has its own state of each charge, which is the lowest that it found, except that one with a spread carrier has to be 0.7 eV lower to count, and one with a carrier trapped elsewhere 0.5 eV. Charges that weren't tried can be lower, as the film itself can trap further carriers. A bond is any contact within 0.45 Å of the covalent radii's sum that no third atom bridges at over 80°. Formation energies have the Fermi level at the method's own valence edge, and exchange atoms with bcc Li. They leave out what the glass itself gained, where undoing the defect shows a gain. If the Li held all the change, its formal valence would be the charge. An atom's spin or share is that in its Voronoi cell.", "charges_tried": ["+1", "0"], "site": "5 of 6", "place_angstrom": [4.2, 7.74, 10.03], "the_host_cells_atoms_by_number_of_bonds_in_r2scan": {"Al": {"4": 6, "5": 8, "6": 6}, "O": {"2": 1, "3": 45, "4": 22, "5": 2}, "Zr": {"5": 1, "6": 5, "7": 12, "8": 2}}, "structure_before_relaxing_made_from_the_r2scan_host": {"lattice_angstrom": [[10.869, -0.009, 0.049], [-0.009, 10.993, -0.006], [0.049, -0.006, 10.431]], "positions_angstrom": {"Al1": [4.54, 2.2, 2.85], "Al2": [7.23, 6.58, 1.4], "Al3": [8.77, 4.85, 7.53], "Al4": [7.01, 7.08, 8.87], "Al5": [2.07, 6.8, 0.19], "Al6": [7.71, 7.57, 6.02], "Al7": [2.4, 2.73, 5.15], "Al8": [10.61, 6.17, 1.85], "Al9": [3.78, 3.19, 8.09], "Al10": [0.81, 1.35, 6.95], "Al11": [2.2, 9.69, 9.17], "Al12": [6.32, 4.21, 2.94], "Al13": [1.89, 7.08, 7.37], "Al14": [0.9, 4.27, 7.18], "Al15": [6.48, 4.08, 9.86], "Al16": [10.73, 0.27, 9.33], "Al17": [2.63, 1.6, 0.32], "Al18": [9.0, 5.16, 4.29], "Al19": [6.86, 0.26, 3.56], "Al20": [4.09, 6.06, 8.89], "O21": [10.3, 10.08, 3.22], "O22": [1.22, 5.75, 6.29], "O23": [7.69, 0.36, 1.95], "O24": [5.91, 7.18, 5.48], "O25": [10.47, 1.78, 8.33], "O26": [1.42, 1.98, 3.73], "O27": [4.53, 3.98, 2.56], "O28": [4.63, 10.39, 7.67], "O29": [9.18, 8.86, 5.87], "O30": [0.25, 7.78, 7.9], "O31": [10.21, 2.39, 2.43], "O32": [8.55, 1.32, 4.14], "O33": [1.42, 8.1, 5.55], "O34": [4.32, 8.1, 2.23], "O35": [5.29, 10.44, 3.0], "O36": [7.63, 3.9, 8.44], "O37": [5.32, 7.36, 8.68], "O38": [1.88, 6.07, 2.02], "O39": [0.51, 9.73, 10.02], "O40": [10.82, 4.63, 1.04], "O41": [3.54, 6.63, 4.18], "O42": [6.42, 0.64, 5.35], "O43": [9.19, 2.91, 10.43], "O44": [3.74, 6.48, 6.97], "O45": [0.26, 7.19, 0.34], "O46": [8.87, 6.48, 2.0], "O47": [2.47, 8.55, 0.35], "O48": [7.41, 9.53, 4.18], "O49": [6.85, 8.86, 7.02], "O50": [2.08, 10.28, 2.38], "O51": [0.95, 1.31, 10.34], "O52": [6.52, 2.17, 9.91], "O53": [3.2, 10.86, 10.04], "O54": [3.78, 2.18, 9.52], "O55": [10.35, 4.6, 8.26], "O56": [3.42, 3.81, 6.41], "O57": [3.84, 1.22, 1.6], "O58": [3.95, 1.98, 4.45], "O59": [6.32, 2.14, 3.16], "O60": [8.75, 4.31, 5.85], "O61": [2.49, 1.23, 6.31], "O62": [0.74, 2.95, 6.05], "O63": [5.01, 1.94, 7.36], "O64": [8.09, 3.92, 3.42], "O65": [10.67, 5.2, 3.64], "O66": [2.02, 3.2, 0.94], "O67": [2.32, 4.39, 4.16], "O68": [6.96, 5.92, 10.2], "O69": [0.12, 7.64, 2.97], "O70": [9.61, 9.98, 8.11], "O71": [7.2, 0.06, 8.56], "O72": [9.12, 0.4, 10.19], "O73": [4.91, 4.48, 8.81], "O74": [3.83, 6.16, 0.27], "O75": [8.26, 1.65, 6.8], "O76": [1.89, 3.52, 8.45], "O77": [9.44, 9.06, 1.13], "O78": [2.25, 6.23, 8.94], "O79": [1.17, 10.76, 7.96], "O80": [8.04, 6.51, 7.5], "O81": [5.61, 10.26, 0.19], "O82": [6.89, 3.91, 1.23], "O83": [6.0, 4.2, 4.88], "O84": [10.73, 0.31, 5.83], "O85": [6.07, 6.02, 2.65], "O86": [2.76, 8.61, 7.89], "O87": [4.41, 9.47, 5.24], "O88": [7.09, 8.33, 1.95], "O89": [8.47, 6.82, 4.56], "O90": [7.97, 8.31, 9.63], "Zr91": [5.14, 0.71, 9.17], "Zr92": [10.55, 0.92, 3.88], "Zr93": [4.37, 0.57, 5.95], "Zr94": [3.9, 10.02, 1.46], "Zr95": [7.96, 10.5, 6.7], "Zr96": [8.28, 1.89, 8.83], "Zr97": [4.37, 5.26, 5.45], "Zr98": [0.68, 9.19, 1.63], "Zr99": [0.15, 9.37, 6.51], "Zr100": [9.99, 8.29, 9.5], "Zr101": [1.05, 3.66, 2.59], "Zr102": [7.61, 10.09, 0.36], "Zr103": [0.35, 3.29, 9.92], "Zr104": [8.88, 8.44, 3.13], "Zr105": [4.71, 8.46, 6.99], "Zr106": [7.42, 2.65, 5.23], "Zr107": [8.27, 2.4, 1.75], "Zr108": [3.98, 5.94, 2.19], "Zr109": [5.53, 8.5, 3.76], "Zr110": [1.43, 6.46, 4.34], "Li111": [4.2, 7.74, 10.03]}}, "gap_in_hse06_ev": 4.98, "gap_in_r2scan_ev": 3.8, "levels": [{"charges": "+1/0", "above_valence_edge_in_hse06_ev": 4.27, "below_conduction_edge_in_hse06_ev": 0.7, "above_valence_edge_in_r2scan_ev": 3.4, "notes_on_hse06": ["Here a carrier lies mainly on the film's atoms beyond the defect's first neighbours at charge 0, in a trap that the film has anyway or that the defect made."]}], "states_in_hse06": [{"charge": "+1", "unpaired_electrons": 0, "lowest_of_the_charges_tried_at_fermi_levels": "below 4.27 eV", "formation_energy_in_r2scan_ev": -3.95, "correction_included_in_hse06_ev": 0.18, "bonds_of_the_added_Li": "O at 1.94, O at 1.99, O at 2.12, O at 2.21, O at 2.24 Å", "unpaired_electrons_tried_in_either_method": [0], "starts": {"HSE06": 1, "r²SCAN": 7}, "largest_force_ev_per_angstrom": 0.047, "relaxed_positions_of_atoms_that_moved_over_0.15_angstrom": {"O81": [5.56, 10.1, 0.16], "Zr94": [3.85, 10.15, 1.55], "Li111": [4.77, 8.05, 10.5]}}, {"charge": "0", "unpaired_electrons": 1, "carriers": "some trapped elsewhere in the film", "lowest_of_the_charges_tried_at_fermi_levels": "above 4.27 eV", "formation_energy_in_r2scan_ev": -0.54, "bonds_of_the_added_Li": "O at 1.95, O at 1.98, O at 2.03, O at 2.38, Al at 2.92 Å", "atoms_with_most_spin": [{"atom": "Zr97", "spin": 0.46, "from_the_added_atom_angstrom": 5.7, "bonds": "O at 2.03, O at 2.04, O at 2.16, O at 2.17, O at 2.28, O at 2.73 Å"}, {"atom": "Zr108", "spin": 0.23, "from_the_added_atom_angstrom": 3.2, "bonds": "O at 2.02, O at 2.11, O at 2.11, O at 2.13, O at 2.18, O at 2.43, O at 2.54 Å"}], "other_minima": [{"uncorrected_energy_over_this_in_hse06_ev": 0.15, "unpaired_electrons": 1}], "unpaired_electrons_tried_in_either_method": [1], "starts": {"HSE06": 3, "r²SCAN": 13}, "largest_force_ev_per_angstrom": 0.029, "relaxed_positions_of_atoms_that_moved_over_0.15_angstrom": {"Al2": [7.22, 6.37, 1.41], "O27": [4.6, 3.8, 2.41], "O33": [1.28, 8.21, 5.45], "O37": [5.28, 7.42, 8.85], "O41": [3.46, 6.77, 4.25], "O48": [7.33, 9.42, 4.09], "O67": [2.41, 4.43, 3.98], "O74": [3.9, 6.19, 0.42], "O88": [7.04, 8.19, 1.82], "Zr94": [3.79, 10.11, 1.53], "Zr97": [4.54, 5.32, 5.45], "Zr104": [8.79, 8.36, 3.04], "Zr108": [3.86, 5.68, 2.47], "Li111": [4.98, 7.84, 10.8]}}]}